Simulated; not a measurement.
{"formula": "BiAlO3", "space_group": "P4mm", "property": "infrared spectrum", "method": {"name": "r²SCAN, from the harmonic vibrations at Γ and the Born charges", "program": "dft", "known_error": "In our tests of r²SCAN on 200 measured infrared and Raman lines of 41 crystals, half of the frequencies were within 1.6% and nine in ten within 7%, soft ones worst, but no intensity was compared with a measurement."}, "notes": ["By symmetry, the optical modes are B1, seen in Raman spectra alone; and 3A1 + 4E, seen in both Raman and infrared spectra.", "Only a few kinds of bond are examined in naming a mode's motion, so it may also stretch others.", "The lines are at their harmonic, transverse frequencies, and a negative one is imaginary. Stability away from Γ wasn't calculated. Intensities are areas, averaged over directions and for a mole of the formula as it's written. A relative one has the largest as 100, and is null where symmetry forbids the line. Brackets give the direction of the field that is absorbed. Only the main shares of the kinetic energy are given.", "r²SCAN can greatly overstate the polar distortion of a salt of Pb or Bi, and the frequencies and the static permittivity may then be well off.", "The values leave out spin–orbit coupling.", "The remaining notes are on the crystal's structure and ground state.", "With spin–orbit coupling a gap in r²SCAN is usually too narrow, so it needn't be nearer the real one than the gap without."], "caution": "Some of these results are doubtful; see the notes after them.", "structure": {"cell": {"a": 3.624, "c": 4.497}, "sites": [["Bi", "1a", 0, 0, 0], ["Al", "1b", 0.5, 0.5, 0.4384], ["O", "1b", 0.5, 0.5, 0.8315], ["O", "2c", 0.5, 0, 0.3231]], "relaxed_in": "r²SCAN", "starting_structure": "a calculated one from the Open Quantum Materials Database"}, "values": {"infrared_active_lines": 7, "strongest_line_cm-1": null, "its_intensity_km_per_mol": null, "total_intensity_km_per_mol": 5063, "highest_polar_longitudinal_frequency_cm-1": 781, "lines": [{"frequency_cm-1": -26, "symmetry": "E (⊥ c)", "relative_intensity": 100, "raman_active": true, "kinetic_energy": "O 63%, Bi 24%"}, {"frequency_cm-1": 280, "symmetry": "A1 (∥ c)", "relative_intensity": 12, "raman_active": true, "kinetic_energy": "O 49%, Bi 26%, Al 24%"}, {"frequency_cm-1": 297, "symmetry": "E (⊥ c)", "relative_intensity": 13, "raman_active": true, "kinetic_energy": "O 73%, Al 25%"}, {"frequency_cm-1": 338, "symmetry": "B1", "relative_intensity": null, "raman_active": true, "kinetic_energy": "O 100%"}, {"frequency_cm-1": 428, "symmetry": "E (⊥ c)", "relative_intensity": 99, "raman_active": true, "kinetic_energy": "O 59%, Al 41%"}, {"frequency_cm-1": 485, "symmetry": "A1 (∥ c)", "relative_intensity": 47, "raman_active": true, "kinetic_energy": "O 59%, Al 41%"}, {"frequency_cm-1": 673, "symmetry": "E (⊥ c)", "relative_intensity": 16, "raman_active": true, "kinetic_energy": "O 89%", "motion": "stretches Al–O"}, {"frequency_cm-1": 685, "symmetry": "A1 (∥ c)", "relative_intensity": 22, "raman_active": true, "kinetic_energy": "O 75%, Al 25%", "motion": "stretches Al–O"}]}, "ground_state": {"method": "r²SCAN", "program": "dft", "energy_above_hull_meV_per_atom": 54, "magnetic_order": "none"}, "notes_on_the_results": {"notes": ["The mode at 26i cm⁻¹ would give the strongest line if its frequency were real. The second strongest line, at 428 cm⁻¹, is 99% as strong as the strongest, so a small error could make them change places.", "The Born charges, as means over directions and each element's atoms, are 4.76 for Bi, 2.98 for Al and −2.58 for O. A line's dipole needn't follow from the mean Born charges, since their principal values run from 3.11 to 5.59 for Bi and from −3.07 to −2.11 for O.", "The lowest vibration at Γ, at 26i cm⁻¹, is too near zero to tell whether the crystal would distort.", "The remaining notes are on the crystal's structure and ground state.", "Another structure of this formula, one built by analogy with a form of BiGaO₃, in space group Pcca, lies 8 meV per atom below the crystal.", "Without spin–orbit coupling, a wide gap in r²SCAN of an oxide of Bi is typically within about 10% of the measured edge of absorption."]}, "run_times": {"this_property": ["r²SCAN DFPT Γ-point phonons, permittivity and Born charges with their ground state (5 atoms, 256 k-points, further k-points of its own for the field's response): 35 s on 4 vCPUs (Intel Xeon).", "r²SCAN DFPT Γ-point phonons with their ground state (5 atoms, 972 k-points): 25 s on 16 vCPUs (Intel Xeon).", "Together these used 9.0 vCPU-minutes."]}}